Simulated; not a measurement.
{"formula": "LaCoC2", "space_group": "Cc", "property": "Seebeck coefficient against doping and temperature", "of": {"carriers": "holes"}, "method": {"name": "Boltzmann equation at a constant relaxation time, on HSE06's bands with spin–orbit coupling, as our own script fitted them to its levels and r²SCAN's", "program": "The DFT code and BoltzTraP2 26.3.1", "known_error": "In our tests on five undoped semimetals at 300 K, it had the wrong sign in two, and missed the measured coefficients by 8 to 79 μV/K, while it gave another, Fe₂VAl, a false gap of about 1 eV. In later tests with the DFT code on ScAs and WSi₂, whose bands overlap by over 1 eV, it had the right signs, and missed their small coefficients by up to 7 μV/K. In our tests on 16 doped crystals with gaps under 1 eV in r²SCAN, it missed 66 measured coefficients by 20 μV/K in the median, and nine in ten by under 70."}, "notes": ["BoltzTraP2 interpolated the bands from 631 k-points that symmetry leaves distinct, and misses further points near the edges by about 1 meV.", "The undoped values hang on the gap, and the coefficient above all on the assumption that electrons and holes have the same relaxation time.", "Each mass is that of one parabolic band with as many holes and the same conductivity or Seebeck coefficient. Those are of the holes alone, and count the undoped crystal's own among them.", "While one sign of carrier conducts, the coefficient depends on how the relaxation time changes with energy, and not on its length. The second set of values has scattering in proportion to the density of states, which in doped crystals missed measurements by more, nearly always falling short, and sometimes had the wrong sign.", "The highest power factor is sought among the dopings of 10¹⁷ to 10²¹ per cm³ that give the coefficient the carriers' own sign, and leave the Fermi level within 0.5 eV of the gap.", "Doping only moves the Fermi level in the static crystal's bands, which is crude at 10²¹ per cm³. Phonon drag and polarons are left out, and whether the crystal can be so doped or so heated isn't calculated."], "caution": "Some of these results are doubtful; see the notes after them.", "values": {"net_doping_per_cm3": [1e+18, 1e+19, 1e+20, 1e+21], "seebeck_coefficient_microvolt_per_K": {"300 K": [539, 431, 234, 59], "600 K": [-40, 101, 280, 105], "900 K": [-41, -18, 159, 135]}, "seebeck_coefficient_with_scattering_by_density_of_states_microvolt_per_K": {"300 K": [382, 413, 221, 50], "600 K": [-165, -58, 248, 88], "900 K": [-95, -80, 80, 108]}, "seebeck_coefficient_by_axis_microvolt_per_K": {"best conducting": {"300 K": [522, 428, 232, 60], "600 K": [-70, 73, 289, 105], "900 K": [-55, -33, 148, 135]}, "second": {"300 K": [598, 434, 236, 58], "600 K": [125, 243, 276, 103], "900 K": [54, 78, 216, 132]}, "third": {"300 K": [-172, 391, 215, 84], "600 K": [-357, -356, 100, 162], "900 K": [-271, -271, -214, 224]}}, "conductivity_over_relaxation_time_1e18_per_ohm_m_s": {"300 K": [0.028, 0.26, 2.6, 23], "600 K": [0.65, 0.67, 2.5, 22], "900 K": [2.8, 2.8, 3.4, 20]}, "conductivity_over_relaxation_time_by_axis_1e18_per_ohm_m_s": {"best conducting": {"300 K": [0.043, 0.38, 3.8, 35], "600 K": [1.0, 1.0, 3.6, 33], "900 K": [4.3, 4.3, 5.1, 31]}, "second": {"300 K": [0.04, 0.38, 3.8, 34], "600 K": [0.67, 0.79, 3.6, 32], "900 K": [3.1, 3.2, 4.7, 29]}, "third": {"300 K": [0.0023, 0.0098, 0.091, 0.77], "600 K": [0.25, 0.18, 0.12, 0.93], "900 K": [1.0, 0.95, 0.56, 1.2]}}, "undoped_seebeck_coefficient_microvolt_per_K": {"300 K": -103, "600 K": -56, "900 K": -43}, "undoped_seebeck_coefficient_with_scattering_by_density_of_states_microvolt_per_K": {"300 K": -382, "600 K": -174, "900 K": -97}, "undoped_seebeck_coefficient_by_axis_microvolt_per_K": {"best conducting": {"300 K": -167, "600 K": -85, "900 K": -58}, "second": {"300 K": 269, "600 K": 108, "900 K": 52}, "third": {"300 K": -598, "600 K": -356, "900 K": -271}}, "undoped_conductivity_over_relaxation_time_1e18_per_ohm_m_s": {"300 K": 0.014, "600 K": 0.66, "900 K": 2.8}, "undoped_conductivity_over_relaxation_time_by_axis_1e18_per_ohm_m_s": {"best conducting": {"300 K": 0.023, "600 K": 1.1, "900 K": 4.3}, "second": {"300 K": 0.012, "600 K": 0.66, "900 K": 3.1}, "third": {"300 K": 0.0062, "600 K": 0.26, "900 K": 1.0}}, "undoped_carriers_of_each_sign_per_cm3": {"300 K": 2.1e+17, "600 K": 1.1e+19, "900 K": 5.4e+19}, "fermi_level_below_the_valence_band_top_eV": {"300 K": [-0.13, -0.07, -0.01, 0.12], "600 K": [-0.18, -0.16, -0.06, 0.11], "900 K": [-0.19, -0.18, -0.12, 0.09]}, "conductivity_mass_in_electron_masses": {"300 K": [1.1, 1.1, 1.1, 1.2], "600 K": [1.2, 1.2, 1.2, 1.3], "900 K": [1.3, 1.3, 1.3, 1.4]}, "seebeck_mass_in_electron_masses": {"300 K": [2.9, 2.9, 2.8, 2.0], "600 K": [2.3, 2.3, 2.3, 1.9], "900 K": [2.0, 2.0, 2.0, 1.8]}, "highest_power_factor_over_relaxation_time_1e10_W_per_m_K2_s": {"300 K": 16, "600 K": 29, "900 K": 38}, "doping_at_that_power_factor_per_cm3": {"300 K": 2e+20, "600 K": 4e+20, "900 K": 7e+20}, "seebeck_coefficient_at_that_power_factor_microvolt_per_K": {"300 K": 166, "600 K": 168, "900 K": 158}, "gap_of_these_bands_eV": 0.31}, "structure": {"cell": {"a": 5.464, "b": 5.465, "c": 7.403, "beta": 102.31}, "sites": [["La", "4a", 0, 0.075, 0], ["Co", "4a", 0.0582, 0.4271, 0.6934], ["C", "4a", 0.332, 0.1773, 0.7717], ["C", "4a", 0.4836, 0.0765, 0.9238]], "relaxed_in": "r²SCAN", "starting_structure": "a calculated one from the Materials Project"}, "ground_state": {"method": "r²SCAN", "program": "dft", "energy_above_hull_meV_per_atom": 0, "magnetic_order": "none"}, "notes_on_the_results": {"notes": ["The bands are r²SCAN's, corrected by a fit to HSE06's own levels at 83 k-points. Near the edges the fit misses a point that is left out of it by about 7 meV, on average.", "The bands have a gap of 0.31 eV, against a gap of 0.01 eV in r²SCAN with spin–orbit coupling. HSE06 places f bands only roughly, so these results would be unreliable if the narrow f bands of La lay near a band edge, which this calculation doesn't tell.", "Within 0.3 eV of their top, the valence bands have maxima at the zone-boundary point k = (0.5, 0.5, −0.5) (2 valleys). Here k is in the reciprocal axes of the conventional cell. Valleys with a barrier of under 15 meV between them count as one.", "If the real crystal has a gap, even HSE06 may leave it too narrow or closed, since the structure was relaxed without one, which can move the bonds that set it.", "The undoped crystal's own electrons and holes change the coefficient by 10 μV/K or more up to 10¹⁸ per cm³ at 300 K, up to 10²⁰ at 600 K and up to 10²⁰ at 900 K, and the second set's often at heavier doping and lower temperature too. Those values, of which some even have their sign reversed, hang on the gap, and on giving electrons and holes the same relaxation time.", "The values without an axis are for grains of all orientations side by side. In so low a symmetry the axes are the conductivity's principal ones, which are found anew at each doping and temperature. It can conduct under 5% as well along the third as it does at best, so the coefficient there is of little use, and a few carriers of the other sign can set it.", "The remaining notes are on the crystal's structure and ground state.", "The ground state's bands, in r²SCAN, touch or overlap only slightly, and that functional can close a real gap."]}, "run_times": {"this_property": ["r²SCAN+SOC single point with band energies, 7 runs (8 atoms, 484 k-points): from 27 s (bands at 19 k-points) to 56 s (bands at 129 k-points) on 16 vCPUs (AMD EPYC), summing to 4.8 min.", "Gaussian-process model of a hybrid's correction to the bands, 4 runs: 2 to 5 s each on 4 vCPUs (AMD EPYC), summing to 14 s.", "HSE06+SOC single point with band energies, 3 runs (8 atoms, 48 k-points, light settings): from 1.7 min to 2.9 min (both of those: bands at 20 k-points) on 16 vCPUs (AMD EPYC), summing to 6.7 min.", "BoltzTraP2, band interpolation and Boltzmann transport (8 atoms, 12 bands, 631 irreducible k-points): 13 s on 4 vCPUs (AMD EPYC).", "BoltzTraP2, band interpolation and search for valleys (8 atoms, 12 bands, 631 irreducible k-points): 9 s on 4 vCPUs (AMD EPYC).", "Together these used 3.1 vCPU-hours."]}}